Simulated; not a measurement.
{"formula": "Rb2FeI4", "space_group": "P2_1", "property": "dielectric response", "method": {"name": "r²SCAN+U+rVV10 (U = 2.5 eV on Fe) finite displacements for the vibrations and the Born charges, by forces and Berry phases, and HSE06 perturbation theory for the electronic permittivity, at 0 K, in its magnetic order", "program": "dft", "known_error": "In our tests of this method on magnetic insulators in which HSE06 gave a value, most of them with a U, the electronic permittivity was typically 5% from the measured one (12 crystals, whose mean errors reached 10%), and the static one typically 7% (15, many measured at room temperature, whose mean errors reached 21%)."}, "notes": ["Perturbation theory here doesn't take r²SCAN with spin, so the electronic permittivity is HSE06's, on the same structure.", "The indices and the reflectance, at normal incidence, hold well below the gap and above the vibrations, and the polarisability is by Clausius and Mossotti's relation. A single permittivity is a mean over directions, and the single index and the reflectance follow from the mean electronic permittivity. The principal indices are listed lowest first, and the birefringence is their spread.", "Tensors have x along a and y in the plane of a and b, and a Born tensor is that of the atom at its site's listed position, with a row for each direction of the field. An element's sites are numbered in the structure's order.", "The listed frequencies are harmonic, at Γ and transverse, with each degenerate set given once. Stability away from Γ wasn't calculated.", "The static permittivity is for a cell that keeps its shape, so it leaves out any part from a piezoelectric strain.", "The values leave out spin–orbit coupling.", "The remaining notes are on the crystal's structure and ground state.", "In our tests on five chlorides and bromides, the gap in r²SCAN with a U was up to 1.5 eV too narrow.", "With spin–orbit coupling a gap in r²SCAN+U+rVV10 is usually too narrow, so it needn't be nearer the real one than the gap without.", "r²SCAN+U+rVV10 can choose the wrong magnetic order, or give one to a crystal that really has none."], "caution": "Some of these results are doubtful; see the notes after them.", "structure": {"cell": {"a": 7.684, "b": 8.155, "c": 10.189, "beta": 109.64}, "sites": [["Rb", "2a", 0.202, 0, 0.0432], ["Rb", "2a", 0.2796, -0.0058, 0.5785], ["Fe", "2a", 0.2106, 0.5207, 0.7917], ["I", "2a", 0.0008, 0.7548, 0.2684], ["I", "2a", 0.0329, 0.2656, 0.2756], ["I", "2a", 0.3826, 0.5432, 0.0655], ["I", "2a", 0.4169, 0.5263, 0.63]], "relaxed_in": "r²SCAN+U+rVV10 (U = 2.5 eV on Fe)", "starting_structure": "a calculated one from the Materials Project"}, "values": {"static_permittivity": 7.55, "electronic_permittivity": 3.24, "ionic_permittivity": 4.31, "refractive_index": 1.8, "principal_refractive_indices": [1.795, 1.795, 1.81], "birefringence": 0.015, "reflectance_below_the_gap": 0.082, "electronic_polarisability_Å3_per_formula_unit": 30.7, "static_permittivity_tensor": [[5.7, 0, 0.26], [0, 11.8, 0], [0.26, 0, 5.16]], "electronic_permittivity_tensor": [[3.27, 0, 0.01], [0, 3.22, 0], [0.01, 0, 3.23]], "born_charges_e": [{"site": "Rb1", "mean": 1.17, "tensor": [[1.3, 0.01, -0.11], [-0.01, 1.15, -0.02], [0, 0.01, 1.06]]}, {"site": "Rb2", "mean": 1.3, "tensor": [[1.2, 0.03, 0.08], [-0.03, 1.23, 0], [-0.04, -0.04, 1.46]]}, {"site": "Fe", "mean": 1.84, "tensor": [[1.92, 0.08, -0.04], [0.08, 1.7, -0.15], [-0.01, -0.19, 1.89]]}, {"site": "I1", "mean": -1.05, "tensor": [[-0.99, 0.19, -0.04], [0.25, -1.3, 0.07], [-0.05, 0, -0.86]]}, {"site": "I2", "mean": -1.06, "tensor": [[-1.05, -0.15, -0.1], [-0.24, -1.24, -0.12], [-0.09, -0.13, -0.88]]}, {"site": "I3", "mean": -1.09, "tensor": [[-0.9, 0, -0.21], [0.01, -0.77, 0.01], [-0.24, -0.02, -1.59]]}, {"site": "I4", "mean": -1.11, "tensor": [[-1.48, 0.01, 0.43], [-0.03, -0.77, 0.07], [0.43, 0.08, -1.08]]}], "infrared_active_frequencies_cm-1": [18, 21, 23, 28, 29, 34, 35, 40, 43, 45, 46, 47, 47, 52, 53, 53, 55, 56, 62, 64, 66, 69, 69, 69, 70, 72, 78, 79, 79, 91, 93, 126, 126, 186, 188, 197, 200, 207, 208], "permittivity_that_each_adds": [2.28, 0.0, 0.03, 0.03, 0.01, 0.01, 0.01, 0.0, 0.02, 0.03, 0.0, 0.07, 0.0, 0.0, 0.01, 0.01, 0.01, 0.02, 0.0, 0.2, 0.23, 0.22, 0.15, 0.01, 0.0, 0.0, 0.36, 0.0, 0.15, 0.07, 0.0, 0.0, 0.01, 0.08, 0.04, 0.03, 0.09, 0.0, 0.11], "other_optical_frequencies_cm-1": [], "highest_polar_longitudinal_frequency_cm-1": 220}, "ground_state": {"method": "r²SCAN+U+rVV10", "program": "dft", "energy_above_hull_meV_per_atom": 0, "magnetic_order": "antiferromagnetic"}, "notes_on_the_results": {"notes": ["Of the 4.31 that the ions add to the mean permittivity, 2.28 comes from the vibration at 18 cm⁻¹ (kinetic energy 72% I and 27% Rb) and 0.36 from that at 78 cm⁻¹ (74% Rb and 25% I). The polar vibrations' mean frequency, weighted by what each adds and taken over inverse squares, is 24 cm⁻¹.", "The lowest optical vibration's kinetic energy is 72% I and 27% Rb, and the highest one's 78% Fe and 22% I.", "The lowest frequency is too near zero to tell whether the crystal would distort, since for such a vibration a real one under 20 cm⁻¹ can't be told from an imaginary one.", "A comparison in PBEsol, with a U of 3.5 eV on Fe, without dispersion forces, on the crystal relaxed again, gave no result. The electrons, or their response, did not reach self-consistency. That relaxation, and any run in PBEsol with phonons or Berry phases, count in this record's times, but not in its values."]}, "run_times": {"this_property": ["r²SCAN+U+rVV10 finite-difference Γ-point phonons with their ground state (14 atoms, 24 k-points, spin-polarised): 25 min on 16 vCPUs (AMD EPYC).", "r²SCAN+U+rVV10 single point with Berry-phase polarisation, 43 runs (14 atoms, 48 k-points, spin-polarised): 40 to 72 s each on 16 vCPUs (AMD EPYC), summing to 34 min.", "HSE06 single point (14 atoms, 12 k-points, spin-polarised): 33 min on 16 vCPUs (AMD EPYC).", "HSE06 DFPT permittivity and Born charges with their ground state (14 atoms, 12 k-points, further k-points of its own for the field's response, spin-polarised): 23 min on 32 vCPUs (AMD EPYC).", "PBEsol+U single point, 4 runs (14 atoms, spin-polarised): from 21 s (12 k-points, light settings) to 1.8 min (3×3×3 k-mesh) on 4 vCPUs (AMD EPYC), summing to 3.5 min.", "PBEsol+U search for the lowest filling of the orbitals, 2 runs (14 atoms, 6 k-points, spin-polarised, light settings): 31 s to 4.6 min each on 4 vCPUs (AMD EPYC).", "PBEsol+U relaxation, 2 runs (14 atoms, spin-polarised): 49 s (3×3×3 k-mesh, 6 steps) and 49 s (72 k-points, 2 steps) on 16 vCPUs (AMD EPYC).", "PBEsol+U single point with band energies, 2 runs (14 atoms, 72 k-points, spin-polarised): 97 s (bands at 119 k-points) and 98 s (bands at 96 k-points) on 16 vCPUs (AMD EPYC).", "PBEsol+U DFPT Γ-point phonons, permittivity and Born charges with their ground state, with its SCF unconverged, 2 runs (14 atoms, 24 k-points, spin-polarised): 37 to 41 min each on 32 vCPUs (AMD EPYC).", "Together these used 80 vCPU-hours."]}}